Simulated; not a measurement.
{"formula": "Ba2CaCoV2F14", "space_group": "C2/c", "property": "surface energy and band edges", "of": {"face": "(0 0 1)", "terminations": ["F, with Co at 0.21 Å beneath it as cut", "F, with F at 0.54 Å and BaVF at 1.10 Å beneath it as cut"]}, "method": {"name": "r²SCAN+U (U = 2.3 eV on Co and 1 eV on V) on a slab", "program": "dft"}, "notes": ["The cut breaks 13.6 Ba–F (2.75 to 3.19 Å), 5.4 Co–F (1.99 to 2.16 Å) and 2.7 V–F (1.99 Å) bonds per nm², for the two new faces together.", "The slab's two sides differ, so its energy and stress are their means, and any pair of numbers is in the order of the terminations.", "In the slab, the orbitals that have a U started from the crystal's own filling. The free atoms were slightly shaken. The outer ions' other fillings weren't searched, and one may lie lower.", "The slab is bare and stoichiometric. A learned potential (PET-OMat) chose its cut and starting positions, from which r²SCAN+U relaxed it, with its middle held.", "The remaining notes are on the crystal's structure and ground state.", "In our tests on five chlorides and bromides, the gap in r²SCAN with a U was up to 1.5 eV too narrow. We have tested no fluoride, whose gap may be several eV too narrow.", "r²SCAN+U can choose the wrong magnetic order, or give one to a crystal that really has none."], "caution": "Some of these results are doubtful; see the notes after them.", "structure": {"cell": {"a": 13.726, "b": 5.357, "c": 14.858, "beta": 91.6}, "sites": [["Ba", "8f", 0.1916, 0.4565, 0.1198], ["Ca", "4e", 0, 0.943, 0.25], ["Co", "4a", 0, 0, 0], ["V", "8f", 0.1187, 0.4983, 0.3764], ["F", "8f", 0.0108, 0.41, 0.6579], ["F", "8f", 0.0567, 0.0874, 0.1206], ["F", "8f", 0.0838, 0.308, 0.4858], ["F", "8f", 0.1238, 0.2046, 0.9529], ["F", "8f", 0.1264, 0.2185, 0.2976], ["F", "8f", 0.1613, 0.2827, 0.7758], ["F", "8f", 0.2498, 0.45, 0.4165]], "relaxed_in": "r²SCAN+U (U = 2.3 eV on Co and 1 eV on V)", "starting_structure": "a calculated one from the Materials Project", "slab": {"atoms": 80, "thickness_A": 14.9, "surface_cell": {"a": 7.37, "b": 10.57, "gamma": 70.8}}}, "values": {"mean_surface_energy_J_per_m2": null, "ionisation_energy_eV": null, "electron_affinity_eV": null}, "ground_state": {"method": "r²SCAN+U", "program": "dft", "energy_above_hull_meV_per_atom": 0, "magnetic_order": "antiferromagnetic"}, "notes_on_the_results": {"notes": ["The slab, or the cell that it's set against, may not have kept the crystal's state of spins and orbitals. So its figures are unreliable, and none is given as a value."], "on_the_method": {"known_error": "None applies, since it gives no value."}}, "run_times": {"this_property": ["The learned potential PET-OMat, first guess at the structure, which DFT may not use (80 atoms): 17 s on 4 vCPUs (AMD EPYC).", "The learned potential PET-OMat, screening and relaxations of candidate slabs, 5 runs: from 10 s (at most 96 atoms) to 15 min (at most 200 atoms, 7 faces) on 16 vCPUs, summing to 26 min.", "r²SCAN+U relaxation in a fixed cell, 2 runs (4 k-points, spin-polarised, cell with vacuum): 14 min (240 atoms, 6 steps) and 21 min (160 atoms, 18 steps) on 32 vCPUs (AMD EPYC).", "r²SCAN+U relaxation in a fixed cell, 7 runs (spin-polarised): from 3.2 min (80 atoms, 12 k-points, 6 steps) to 30 min (160 atoms, 4 k-points, cell with vacuum, 18 steps) on 16 vCPUs (AMD EPYC), summing to 74 min.", "r²SCAN+U single point, 11 runs (spin-polarised): from 48 s (80 atoms, 12 k-points) to 12 min (240 atoms, 4 k-points, cell with vacuum) on 16 vCPUs (AMD EPYC), summing to 39 min.", "r²SCAN+U single point with band energies, 2 runs (spin-polarised): 34 s (80 atoms, 8 k-points, bands at 1 k-point) and 34 min (240 atoms, 4 k-points, bands at 14 k-points, cell with vacuum) on 16 vCPUs (AMD EPYC).", "HSE06 single point with band energies (80 atoms, 6 k-points, bands at 2 k-points, spin-polarised): 3.4 min on 32 vCPUs (AMD EPYC).", "HSE06 single point, with its SCF unconverged (160 atoms, 2 k-points, spin-polarised, cell with vacuum): 1.7 h on 32 vCPUs (Intel Xeon).", "HSE06 single point, out of memory (160 atoms, 2 k-points, spin-polarised, cell with vacuum): 22 s on 16 vCPUs (AMD EPYC).", "Together these used 122 vCPU-hours.", "These runs were for 5 cuts of its faces together."]}}